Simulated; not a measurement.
{"formula": "AlAs", "space_group": "F-43m", "property": "the electronic and static permittivities, Born charges and optical vibrations at Γ", "method": {"name": "the dielectric response, starting from the crystal as relaxed in r²SCAN+rVV10", "program": "our DFT code", "run_in": "r²SCAN+rVV10", "as_run": ["Our DFT code calculated the response to a field by perturbation theory in r²SCAN, and the vibrations at Γ from displacements in r²SCAN+rVV10, for the relaxed crystal."], "by_quantity": ["birefringence: r²SCAN, of the electrons alone, at long wavelengths; in size", "electronic permittivity: r²SCAN", "refractive index: r²SCAN, of the electrons alone, at long wavelengths"], "in_general": "Perturbation theory gives the electronic permittivity and, except in most magnets, the Born charges. Where it can't take the ground state's functional, another stands in. Harmonic vibrations give the ions' part. Against measurements, r²SCAN's electronic permittivity was typically 5% off (HSE06's 2%), at worst 31% high or 66% low, and the top frequency 3%. Across 120 crystals, r²SCAN's static permittivity was typically 4% off below 20, and 21% above. Our DFT code gives the electrons' response and force constants. A repeat uses VASP. Our own scripts take slopes where runs give only forces or Berry phases, impose symmetry and sum rules, find the modes, and apply Gonze and Lee's formulas."}, "notes": ["Our DFT code calculated the response to a field by perturbation theory in r²SCAN, and the vibrations at Γ from displacements in r²SCAN+rVV10, for the relaxed crystal."], "values": {"electronic_permittivity": "8.18 (in r²SCAN)", "static_permittivity": 10.2, "refractive_index": "2.86 (in r²SCAN)", "birefringence": "0 (in r²SCAN)", "lowest_optical_vibration_at_Γ_in_cm⁻¹": 360, "highest_vibration_at_Γ_without_the_longitudinal_shift_in_cm⁻¹": 360, "highest_vibration_at_Γ_with_the_longitudinal_shift_in_cm⁻¹": 401}, "structure": {"cell": {"a": 5.665}, "sites": [["Al", "4a", 0, 0, 0], ["As", "4c", 0.25, 0.25, 0.25]], "relaxed_in": "r²SCAN+rVV10", "starting_structure": "a measured one from the Crystallography Open Database"}, "notes_on_the_results": {"notes": ["Electronic permittivity ε∞, with the ions held: 8.18. Well below the gap and above the vibrations, the mean gives a refractive index of 2.860.", "Born charges in e, as means over directions: Al +2.17, As −2.17.", "Static permittivity, with the ions free and the cell held: 10.2. The ions' part comes from the vibration at 360 cm⁻¹, whose kinetic energy is 74% Al and 26% As.", "Optical vibrations at Γ, without the longitudinal shift, in cm⁻¹: 360* (×3). Those marked * are infrared-active. With the field that a long polar wave brings, the highest frequency in any direction is 401 cm⁻¹."]}, "run_times": {"this_calculation": ["Our DFT code, r²SCAN+rVV10 finite-difference Γ-point phonons with their ground state (2 atoms, 7×7×7 k-mesh): 22 s on 4 vCPUs (Intel Xeon).", "Our DFT code, r²SCAN DFPT permittivity and Born charges with their ground state (2 atoms, 7×7×7 k-mesh, 8×8×8 k-mesh for the field's response in a reduced basis): 15 s on 4 vCPUs (Intel Xeon).", "Together these used 2.5 vCPU-minutes."]}}